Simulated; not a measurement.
{"formula": "PbI2", "space_group": "R-3m", "property": "band gap", "method": {"name": "HSE06, without phonons or spin–orbit coupling, but for the values that name the coupling", "program": "dft", "known_error": "In our tests on ten halides of Tl or Pb, HSE06 without spin–orbit coupling missed the measured gap by 0.3 eV on average, either way."}, "notes": ["The change that spin–orbit coupling makes to the gap is from HSE06 made self-consistent with it.", "In our tests on five halides of Tl or Pb, HSE06's gap with the coupling was 0.4 to 1.0 eV narrower than the measured one."], "values": {"band_gap_eV": 2.94, "gap_type": "direct", "valence_top_at": "Γ", "conduction_bottom_at": "Γ", "least_direct_gap_eV": 2.94, "band_gap_with_spin_orbit_eV": 2.05, "least_direct_gap_with_spin_orbit_eV": 2.05}, "measured": ["Measured on PbI2 (P-3m1): band gap 2.4 eV (approximate).", "Measured on PbI2 (P-3m1): band gap 2.32 eV (298 K, direct).", "Measured on PbI2 (hexagonal, P-3m1): band gap 2.3 eV (300 K, direct).", "Measured on PbI2 (2H, P-3m1): band gap 2.55 eV (series limit of Wannier exciton lines, optical absorption).", "Measured on PbI2 (hexagonal, P-3m1): band gap 2.57 eV."], "structure": {"cell": {"a": 4.56, "c": 42.418}, "sites": [["Pb", "3a", 0, 0, 0], ["Pb", "3b", 0, 0, 0.5], ["I", "6c", 0, 0, 0.1223], ["I", "6c", 0, 0, 0.289]], "relaxed_in": "r²SCAN+rVV10", "starting_structure": "a measured one from the Crystallography Open Database"}, "ground_state": {"method": "r²SCAN+rVV10", "program": "dft", "energy_above_hull_meV_per_atom": 0, "band_gap_eV": 2.59, "band_gap_with_spin_orbit_eV": 1.74, "magnetic_order": "none"}, "run_times": {"this_property": ["HSE06 single point with band energies (6 atoms, 49 k-points, bands at 3 k-points): 19 s on 16 vCPUs (AMD EPYC).", "HSE06 single point (6 atoms, 16 k-points): 8 s on 16 vCPUs (AMD EPYC).", "HSE06+SOC single point (6 atoms, 16 k-points): 30 s on 16 vCPUs (AMD EPYC).", "Together these used 15 vCPU-minutes."]}}